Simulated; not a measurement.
{"formula": "CuPuH2Cl8", "space_group": "P-1", "property": "relaxed structure and formation energy", "method": {"name": "r²SCAN+rVV10", "program": "dft", "known_error": "On molecular and organic crystals with hydrogen in our tests, none with a Hubbard U, it put 14 formation energies 0.1 eV per atom below their measured enthalpies, and made volumes 5% too small, on average."}, "notes": ["A learned potential took the relaxation's first steps, and DFT finished it. No distortion of lower symmetry was looked for, except any that an order of spins or orbitals brings, so the crystal may be unstable against one.", "The values with spin–orbit coupling rest on a further run, with no atom moved and the spins started along c. All the others leave it out. With Pa to Cm we haven't tested the coupling's effect on the formation energy against measurement, and it can differ much between functionals and between programs.", "The hull is built from a list of measured and predicted phases of these elements, in the same method. Most of those were relaxed by a learned potential and then loosely by DFT, which in a few left the potential's cell as it was.", "In our tests the cohesive energies of 22 transition metals missed by 0.4 eV per atom on average, and a compound carries its elements' errors in proportion.", "In our tests the cohesive energies of Th to Cm missed by up to 1 eV per atom.", "The density takes Pu's mass number as 244.", "A label such as Cl1 counts that element's sites, in the structure's order.", "Through its 6 Cl, Cu shares edges with 2 Pu. Through its 6 Cl, Pu shares edges with 2 Cu.", "Our list of phases has no other structure of this formula, so none was compared.", "r²SCAN binds monovalent Cu in halides too weakly against divalent Cu and the metal, by 0.3 to 0.5 eV for each Cu atom in our tests against measurement. So it makes the real CuCl, CuBr and CuI unstable, and halides with less Cu too stable.", "A partly filled 5f shell has several states in r²SCAN, and a calculation can end in one that is up to 0.1 eV per atom above the lowest, with another gap and another ranking of the magnetic orders.", "The moments on plutonium are the spins alone, without the orbital moment, which opposes the spin and is usually as large or larger. The real moments on plutonium, and their order, may be quite different, or they may vanish.", "Plutonium has no stable isotope, so this crystal is radioactive.", "With spin–orbit coupling a gap in r²SCAN+rVV10 is usually too narrow, so it needn't be nearer the real one than the gap without.", "r²SCAN+rVV10 can choose the wrong magnetic order, or give one to a crystal that really has none."], "caution": "Some of these results are doubtful; see the notes after them.", "structure": {"cell": {"a": 6.005, "b": 7.333, "c": 7.308, "alpha": 119.93, "beta": 87.53, "gamma": 89.57}, "sites": [["Cu", "1a", 0, 0, 0], ["Pu", "1c", 0, 0.5, 0], ["H", "2i", 0.2765, 0.9924, 0.3504], ["Cl", "2i", 0.2212, 0.697, 0.8334], ["Cl", "2i", 0.2236, 0.1361, 0.836], ["Cl", "2i", 0.2675, 0.6635, 0.2979], ["Cl", "2i", 0.2655, 0.1732, 0.3568]], "relaxed_in": "r²SCAN+rVV10", "before_relaxation": {"source": "a calculated one from the Alexandria database", "space_group": "P-1", "cell": {"a": 6.55, "b": 7.19, "c": 7.586, "alpha": 103.66, "beta": 93.88, "gamma": 92.57}, "sites": [["Cu", "1a", 0, 0, 0], ["Pu", "1c", 0, 0.5, 0], ["H", "2i", 0.2737, 0.9097, 0.3445], ["Cl", "2i", 0.2063, 0.7511, 0.8717], ["Cl", "2i", 0.2107, 0.2032, 0.8776], ["Cl", "2i", 0.2359, 0.5861, 0.2893], ["Cl", "2i", 0.2761, 0.0918, 0.3461]]}}, "values": {"formation_energy_eV_per_atom": -1.273, "energy_above_hull_meV_per_atom": 35, "cohesive_energy_eV_per_atom": 3.19, "band_gap_eV": 1.0, "gap_is_direct": false, "least_direct_gap_eV": 1.02, "density_g_per_cm3": 3.54, "volume_Å3_per_atom": 23.21, "magnetic_order": "ferrimagnetic", "kind_of_order_is_decided_in_this_method": true, "net_moment_μB_per_formula_unit": 3.0, "formation_energy_with_spin_orbit_eV_per_atom": -1.281, "band_gap_with_spin_orbit_eV": 0.88, "dimensions_of_bonding": 1, "is_polar": false, "nearest_neighbours_Å": {"H–Cl": 1.3, "Cu–Cl": 2.3, "Pu–Cl": 2.55}, "neighbours": {"Cu": "6 Cl (4 at 2.30 and 2 at 2.84 Å) [CuCl₆ octahedron, uneven bonds]", "Pu": "6 Cl (2 at 2.55 and 4 at 2.64 Å) [PuCl₆ octahedron, angles 77 to 103°]", "H": "1 Cl at 1.30 Å, facing 1 Cl at 2.25 Å (Cl–H···Cl 172°)", "Cl1 and Cl2": "1 Cu at 2.30 Å and 1 Pu at 2.64 Å", "Cl3": "1 H at 2.25 Å (bonded to another atom) and 1 Pu at 2.55 Å", "Cl4": "1 H at 1.30 Å and 1 Cu at 2.84 Å"}, "shortest_distances_of_other_pairs_Å": {"Cu–Pu": 3.67}, "lowest_mixture_of_other_formulas": [{"formula": "PuCl4", "space_group": "C2/c", "share_of_atoms": 0.417, "formation_energy_eV_per_atom": -2.151, "structure_is_by_analogy": true}, {"formula": "HCl", "space_group": "Cmc2_1", "share_of_atoms": 0.333, "formation_energy_eV_per_atom": -0.632, "structure_is_from": "the Materials Project"}, {"formula": "CuCl2", "space_group": "C2/m", "share_of_atoms": 0.25, "formation_energy_eV_per_atom": -0.804, "structure_is_from": "the Materials Project"}], "energy_above_that_mixture_meV_per_atom": 35}, "notes_on_the_results": {"notes": ["The lowest orders that were compared lie within 1 meV per magnetic atom of each other, so in this method the crystal would order only below about 10 K, if at all, unless other pairs of spins couple more strongly.", "The crystal's relaxation moved far from the starting structure.", "The strongest bonds, judged by their lengths, form chains, and the shortest contact between those is H–Cl at 3.16 Å. Between atoms other than H it is Cl–Cl at 3.59 Å.", "The formation energy is relative to fcc Cu, distorted δ-Pu (not its usual form, antiferromagnetic in r²SCAN+rVV10, unlike the real metal), H₂ molecules and Cl₂ molecules.", "The band gap is indirect, from the zone-boundary point k = (0, 0.5, −0.5) to the zone-boundary point k = (0, 0.5, 0). Both edges of the gap belong to the majority spin. The least direct gap within one spin lies at the zone-boundary point k = (0, 0.5, −0.5). r²SCAN puts the filled 5f levels of plutonium too high and the empty ones too low, so the real gap may be much wider than r²SCAN's, as it was by 1.5 to 2 eV in our tests of three dioxides. Here k is in the reciprocal axes of the conventional cell."]}, "run_times": {"relaxation_and_ground_state": ["The learned potential PET-OMat, first guess at the structure, which DFT may not use (12 atoms): 17 s on 4 vCPUs (AMD EPYC).", "r²SCAN+rVV10 single point, 26 runs (spin-polarised): from 9 s (12 atoms, 36 k-points, light settings) to 3.5 min (24 atoms, 48 k-points, light settings) on 16 vCPUs, summing to 15 min.", "r²SCAN+rVV10 relaxation, 5 runs (spin-polarised): from 86 s (12 atoms, 160 k-points, 2 steps) to 17 min (12 atoms, 60 k-points, 28 steps) on 16 vCPUs, summing to 25 min.", "r²SCAN+rVV10 single point with band energies, 3 runs (12 atoms, spin-polarised): from 21 s (36 k-points, bands at 20 k-points) to 99 s (160 k-points, bands at 45 k-points) on 16 vCPUs, summing to 3.5 min.", "r²SCAN+rVV10+SOC single point with band energies, 2 runs (12 atoms, 36 k-points): 3.6 min (with a search for the band edges over many further k-points) and 3.6 min (bands at 20 k-points) on 16 vCPUs.", "Together these used 14 vCPU-hours."]}}